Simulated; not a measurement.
{"formula": "LiB13C2", "space_group": "Imma", "property": "point defect", "of": {"defect": "C vacancy"}, "method": {"name": "DD-RSH-CAM supercell at one k-point, with the atoms held where r²SCAN left them after a search in PBEsol, and corrected for its size", "program": "VASP 6.6.1, with our DFT code for the band gap and the permittivities, and pydefect 0.10.1 for the correction"}, "notes": ["Charges from +2 to −2 were calculated, in a supercell of 128 atoms whose images lie 9.8 Å apart. There, at one mean-value k-point, away from Γ, VASP relaxed 15 defect structures with PBEsol, and then, with r²SCAN, the best at each charge that the defect held. A relaxation stops, often at its first step in the second functional, once it is predicted to gain under 4 meV more in the first or 8 meV in the second, and that gain is counted. One that runs out of steps may have up to 50 meV left. The size correction (after Kumagai and Oba) uses a static permittivity of 9.3 to 19.3 by axis.", "The remaining notes are on the crystal's structure and ground state.", "The gap in r²SCAN is typically 20 to 30% too narrow, by our tests."], "caution": "Some of these results are doubtful; see the notes after them.", "values": {"host_band_gap_eV": 3.62, "stable_charges": null, "transition_levels": [{"charges": "+2/+1", "above_valence_band_eV": 0.2, "below_conduction_band_eV": 3.42}, {"charges": "+1/0", "above_valence_band_eV": 0.54, "below_conduction_band_eV": 3.09}, {"charges": "0/-1", "above_valence_band_eV": 1.42, "below_conduction_band_eV": 2.21}, {"charges": "-1/-2", "above_valence_band_eV": 1.98, "below_conduction_band_eV": 1.64}]}, "structure": {"cell": {"a": 5.664, "b": 10.81, "c": 8.028}, "sites": [["Li", "4e", 0, 0.25, 0.1962], ["B", "4e", 0, 0.25, 0.8641], ["B", "8h", 0, 0.0738, 0.6772], ["B", "8h", 0, 0.1667, 0.4878], ["B", "16j", 0.1604, 0.0689, 0.3408], ["B", "16j", 0.2469, 0.0717, 0.9485], ["C", "8h", 0, 0.1193, 0.8704]], "relaxed_in": "r²SCAN", "starting_structure": "a calculated one from the Materials Project"}, "ground_state": {"method": "r²SCAN", "program": "our DFT code", "energy_above_hull_meV_per_atom": 0, "magnetic_order": "none"}, "notes_on_the_results": {"notes": ["VASP then ran DD-RSH-CAM on five of the defect's structures and on the perfect cell, with the atoms held. Those are the states that were stable in r²SCAN or might become so, and the hybrid hasn't tested any other charge. The valence-band top is the perfect cell's highest level, moved by r²SCAN's step from its k-point to the true top, and the gap of 3.6 eV is DD-RSH-CAM's by our DFT code. DD-RSH-CAM's share of exact exchange falls from 100% at short range to 15% at long range, which is the inverse of the crystal's electronic permittivity, and is half way between at 0.3 Å.", "The study in r²SCAN has these doubts. A separate search, for the crystal's doping limits, found this defect lower, with a formation energy at the valence-band top of 8.45 eV at a charge of −3 and 10.88 eV at −4. So which charges are stable isn't settled, nor is any level or energy that this undercuts. The hybrid ran only on its structures, so a level beside a charge of −3 and −4 isn't settled here either.", "As the Fermi level rises through the gap, the defect's charge seems to go from +2 to +1, then 0, then −1, then −2. (+2/+1) lies 0.20 eV above the valence-band top and 3.42 eV below the conduction-band bottom. (+1/0) lies 0.54 eV above the valence-band top and 3.09 eV below the conduction-band bottom. (0/−1) lies 1.42 eV above the valence-band top and 2.21 eV below the conduction-band bottom. (−1/−2) lies 1.98 eV above the valence-band top and 1.64 eV below the conduction-band bottom.", "Counting from the valence-band top, the study from r²SCAN's energies, in HSE06's gap of 3.4 eV, has (+2/+1) at 0.24 eV; (+1/0) at 0.63 eV; (0/−1) at 1.35 eV; (−1/−2) at 1.98 eV. That puts (+2/+1) 3.15 eV, (+1/0) 2.77 eV, (0/−1) 2.04 eV and (−1/−2) 1.41 eV below HSE06's conduction-band bottom.", "At a charge of 0, its 4 nearest B (at first 1.41 to 1.63 Å away) move by up to 0.7 Å inwards. At a charge of −1, with one unpaired electron and 64% of the atoms' spin on three B, its 4 nearest B (at first 1.41 to 1.63 Å away) move by up to 0.8 Å inwards. At a charge of +1, with one unpaired electron and 53% of the atoms' spin on three B, its 4 nearest B (at first 1.41 to 1.63 Å away) move by up to 0.6 Å inwards. At a charge of −2, its 4 nearest B (at first 1.41 to 1.63 Å away) move by up to 0.9 Å inwards. At a charge of +2, its 4 nearest B (at first 1.41 to 1.63 Å away) move by up to 0.5 Å inwards.", "At a charge of +2, DD-RSH-CAM leaves a force of 1.0 eV/Å, net of any in the perfect cell, on an atom, so that state might gain up to some tenths of an eV by relaxing.", "That near the valence-band top, and at so high a charge, (+2/+1) may not lie in the gap at all, given the error of the correction for the cell's size."], "on_the_method": {"known_error": "This sort of defect wasn't checked systematically, but donors' levels deeper than 0.1 eV were 0.4 eV from measured ones on average, and anion vacancies' 0.2 eV."}}, "run_times": {"this_property": ["Our DFT code, r²SCAN DFPT permittivity and Born charges with their ground state (32 atoms, 45 k-points, further k-points of its own for the field's response): 11 s on 16 vCPUs (AMD EPYC).", "Our DFT code, RPA@r²SCAN dielectric matrix at one q-point with its ground state (32 atoms, 3 k-points, 1,025 empty bands, 150 eV screening cutoff): 19 s on 16 vCPUs (AMD EPYC).", "Our DFT code, DD-RSH-CAM single point (32 atoms, 45 k-points): 60 s on 16 vCPUs (AMD EPYC).", "Our DFT code, DD-RSH-CAM's screened stand-in single point with band energies (32 atoms, 45 k-points, bands at 4 k-points): 1.7 min on 16 vCPUs (AMD EPYC).", "Our DFT code, r²SCAN single point (32 atoms, 45 k-points): 7 s on 4 vCPUs (Intel Xeon).", "Our DFT code, HSE06 single point with band energies (32 atoms, 45 k-points, bands at 4 k-points): 1.7 min on 16 vCPUs (AMD EPYC).", "Our DFT code, r²SCAN single point with band energies (32 atoms, 75 k-points, bands at 4 k-points): 9 s on 4 vCPUs (Intel Xeon).", "Our DFT code, r²SCAN DFPT Γ-point phonons, permittivity and Born charges with their ground state (32 atoms, 45 k-points, further k-points of its own for the field's response): 51 s on 16 vCPUs (AMD EPYC).", "Our DFT code, r²SCAN DFPT Γ-point phonons with their ground state (32 atoms, 160 k-points): 94 s on 16 vCPUs (AMD EPYC).", "pydefect, finite-size charge corrections, 20 runs: 3 to 5 s each on 4 vCPUs (AMD EPYC), summing to 67 s.", "Its runs, timed or not, include those on the perfect crystal, and the semilocal search for the defect's structures."]}}